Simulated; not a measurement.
{"formula": "SrV4O10", "space_group": "P-1", "property": "relaxed structure and formation energy", "method": {"name": "r²SCAN+U (U = 1 eV on V)", "program": "dft", "known_error": "On oxides and halides with a U in our tests, it missed measured formation enthalpies by 0.03 eV per atom and volumes by 1% on average. Its competing phases and elements may have used one too. Put on one zero, their energies agreed within 0.13 meV per atom in nine of ten, but about one magnetic run in fifty ended in another state."}, "notes": ["A learned potential took the relaxation's first steps, and DFT finished it. No distortion of lower symmetry was looked for, except any that an order of spins or orbitals brings, so the crystal may be unstable against one.", "The hull is built from a list of measured and predicted phases of these elements, in the same method. Most of those were relaxed by a learned potential and then loosely by DFT, which in a few left the potential's cell as it was.", "The energies of the metals with a U, and of O₂, F₂ and Cl₂, each have a shift that is fitted to measured formation enthalpies.", "A label such as V1 counts that element's sites, in the structure's order.", "The formation energy is relative to fcc Sr (ferromagnetic in r²SCAN, unlike the real metal; the moments lower that metal by about 8 meV per Sr atom), V's fitted energy and O₂'s fitted energy.", "In our tests on six oxides and oxyhalides of Ti or V with one d electron, the gap in r²SCAN with a U was 0.1 to 0.7 eV too narrow in three, but about 0.8 too wide in the three whose measured gaps are only 0.1 to 0.2 eV.", "r²SCAN+U can choose the wrong magnetic order, or give one to a crystal that really has none.", "A U can give moments to a compound with one d electron that really has none, as it does the metal SrVO₃, and VO₂, whose ions really pair."], "caution": "Some of these results are doubtful; see the notes after them.", "values": {"formation_energy_eV_per_atom": -2.612, "energy_above_hull_meV_per_atom": 0, "band_gap_eV": 1.21, "gap_is_direct": false, "least_direct_gap_eV": 1.24, "density_g_per_cm3": 3.89, "volume_Å3_per_atom": 12.85, "magnetic_order": "ferromagnetic", "kind_of_order_is_decided_in_this_method": false, "net_moment_μB_per_formula_unit": 2.0, "dimensions_of_bonding": 3, "is_polar": false, "nearest_neighbours_Å": {"V–O": 1.6, "Sr–O": 2.56}, "neighbours": {"Sr": "7 O at 2.56 to 2.62 Å [1 more O at 3.31 Å]", "V1": "6 O (4 at 1.65 to 1.88, 1 at 2.11 and 1 at 2.36 Å) [VO₆ octahedron, uneven bonds, angles 72 to 109°]", "V2 and V4": "6 O (1 at 1.65, 4 at 1.91 to 1.98 and 1 at 2.25 to 2.38 Å) [VO₆ octahedron, uneven bonds, angles 75 to 107°]", "V3": "6 O (5 at 1.60 to 2.02 and 1 at 2.63 Å)", "O1, O2 and O8": "1 V at 1.65 Å and 2 Sr at 2.56 to 2.62 Å", "O3 and O4": "3 V (2 at 1.72 to 1.94 and 1 at 2.25 to 2.36 Å, the nearest two 140 to 146° apart)", "O5 and O6": "3 V at 1.84 to 2.02 Å", "O7": "1 V at 1.60 Å and 1 Sr at 2.59 Å", "O9": "4 V (3 at 1.89 to 2.11 and 1 at 2.38 Å)", "O10": "4 V (3 at 1.90 to 1.98 and 1 at 2.63 Å)"}, "shortest_distances_of_other_pairs_Å": {"V–V": 2.99, "Sr–V": 3.67}, "lowest_mixture_of_other_formulas": [{"formula": "V6O13", "space_group": "C2/m", "share_of_atoms": 0.507, "formation_energy_eV_per_atom": -2.405, "structure_is_from": "the Materials Project"}, {"formula": "Sr2V3O9", "space_group": "Cc", "share_of_atoms": 0.373, "formation_energy_eV_per_atom": -2.845, "structure_is_from": "the Materials Project"}, {"formula": "SrV2O6", "space_group": "Pnma", "share_of_atoms": 0.12, "formation_energy_eV_per_atom": -2.695, "structure_is_from": "the Materials Project"}], "energy_above_that_mixture_meV_per_atom": -8}, "structure": {"cell": {"a": 6.155, "b": 7.34, "c": 8.951, "alpha": 89.88, "beta": 87.73, "gamma": 72.61}, "sites": [["Sr", "2i", 0.1812, 0.2065, 0.0158], ["V", "2i", 0.1188, 0.9655, 0.6609], ["V", "2i", 0.1335, 0.4709, 0.6604], ["V", "2i", 0.4578, 0.3808, 0.3394], ["V", "2i", 0.4736, 0.8872, 0.3359], ["O", "2i", 0.075, 0.4938, 0.8424], ["O", "2i", 0.0836, 0.9644, 0.8447], ["O", "2i", 0.1564, 0.9655, 0.397], ["O", "2i", 0.1743, 0.4532, 0.4095], ["O", "2i", 0.198, 0.1934, 0.6458], ["O", "2i", 0.2044, 0.7052, 0.6292], ["O", "2i", 0.4344, 0.3631, 0.1625], ["O", "2i", 0.4506, 0.9186, 0.1544], ["O", "2i", 0.4698, 0.8777, 0.6019], ["O", "2i", 0.4704, 0.3874, 0.6327]], "relaxed_in": "r²SCAN+U (U = 1 eV on V)", "before_relaxation": {"source": "a calculated one from the Materials Project", "space_group": "P-1", "cell": {"a": 6.13, "b": 7.35, "c": 8.953, "alpha": 89.9, "beta": 87.87, "gamma": 72.61}, "sites": [["Sr", "2i", 0.1808, 0.2068, 0.0178], ["V", "2i", 0.1228, 0.9655, 0.66], ["V", "2i", 0.1296, 0.4709, 0.6594], ["V", "2i", 0.4609, 0.3816, 0.3385], ["V", "2i", 0.47, 0.8863, 0.3373], ["O", "2i", 0.0786, 0.4919, 0.8434], ["O", "2i", 0.0853, 0.9654, 0.845], ["O", "2i", 0.1605, 0.9634, 0.3983], ["O", "2i", 0.1684, 0.455, 0.4065], ["O", "2i", 0.1983, 0.197, 0.6431], ["O", "2i", 0.2037, 0.7019, 0.629], ["O", "2i", 0.4351, 0.3666, 0.1595], ["O", "2i", 0.4502, 0.9145, 0.1539], ["O", "2i", 0.469, 0.8804, 0.6048], ["O", "2i", 0.4708, 0.3842, 0.6275]]}}, "notes_on_the_results": {"notes": ["Through its 7 O, Sr shares edges with 3 Sr, and corners with 7 V. Through their 6 O, V1 and V2 each share edges with 4 V, and corners with 2 Sr and 3 V (V–O–V 140 to 154°). Through its 6 O, V3 shares edges with 5 V, and corners with 1 Sr and 3 V (V–O–V 139 to 152°). Through its 6 O, V4 shares edges with 5 V, and corners with 2 Sr and 3 V (V–O–V 139 to 152°).", "Another structure of this formula, one from the Materials Project in space group Cm, lies 19 meV per atom above the crystal.", "The relaxed crystal is itself among the listed phases, one from the Materials Project, and the Materials Project or the COD lists a sample in its space group.", "The magnetic order is undecided, since the lowest states are too close to rank with confidence.", "Occupations of the d shells' natural orbitals, out of 1 for each spin, with U = 1 eV on V: V1, majority 0.38, 0.37, 0.35, 0.31, 0.30 and minority 0.36, 0.34, 0.29, 0.27, 0.23; V2, majority 0.91, 0.37, 0.29, 0.27, 0.26 and minority 0.32, 0.26, 0.22, 0.21, 0.10; V3, majority 0.39, 0.36, 0.34, 0.32, 0.31 and minority 0.37, 0.33, 0.30, 0.29, 0.21; V4, majority 0.92, 0.37, 0.28, 0.27, 0.26 and minority 0.32, 0.26, 0.22, 0.21, 0.10.", "The electrons with a U may settle in several states, and this is the lowest that a search found in this cell.", "The band gap is indirect, from Γ to a point near k = (−0.36, 0.14, 0.39). Both edges of the gap belong to the majority spin. The least direct gap within one spin lies at a point near k = (0.11, −0.07, 0.35). Here k is in the reciprocal axes of the conventional cell."]}, "run_times": {"relaxation_and_ground_state": ["The learned potential PET-OMat, first guess at the structure, which DFT may not use (30 atoms): 11 s on 4 vCPUs (AMD EPYC).", "r²SCAN+U single point, 5 runs (30 atoms): from 14 s (18 k-points, spin-polarised, light settings) to 50 s (24 k-points, spin-polarised) on 4 vCPUs, summing to 2.6 min.", "r²SCAN+U single point, 43 runs (spin-polarised): from 10 s (30 atoms, 24 k-points, light settings) to 2.3 min (30 atoms, 120 k-points) on 16 vCPUs, summing to 20 min.", "r²SCAN+U search for the lowest filling of the orbitals, 2 runs (30 atoms, 8 k-points, spin-polarised, light settings): 43 s to 1.9 min each on 4 vCPUs.", "r²SCAN+U relaxation, 5 runs (30 atoms): from 15 s (60 k-points, 6 steps) to 44 s (24 k-points, spin-polarised, 8 steps) on 16 vCPUs (AMD EPYC), summing to 2.5 min.", "r²SCAN+U single point with band energies (30 atoms, 120 k-points, bands at 117 k-points, spin-polarised): 66 s on 16 vCPUs (AMD EPYC).", "r²SCAN+U single point with band energies (30 atoms, 120 k-points, bands at 37 k-points, spin-polarised): 4 s on one H100 GPU.", "Together these used 6.5 vCPU-hours and 4 s of an H100."]}}